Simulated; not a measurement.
{"layers_of": "PF3", "formula": "PF3", "series": "Only the coverage changes.", "face": "Ru(0001)", "about": "Part of a network of reactions for the thermal atomic layer deposition of Ru on itself. The slab was cut from the crystal at rev-vdW-DF2's lattice (a = 2.711, c = 4.276 Å), and is 6.4 Å thick, with its lowest 50% of atoms held. In rev-vdW-DF2's tests of this slab with Cl, CO and an adatom, a finer k-mesh than the energies' moved an energy of adsorption by up to 0.01 eV (0.5%), a wider cell (where the site was the same) by 0.01 eV (0.6%), and more held layers by 0.07 eV (3.3%), where the percentages are of those energies' mean size.", "method": "Plane-wave PAW DFT in our DFT code. rev-vdW-DF2 made the structures and vibrations, from starts that learned potentials proposed, and r²SCAN+rVV10, optB88-vdW and RPBE are single points on those structures. optB88-vdW is close kin to rev-vdW-DF2, so their agreement shows little. RPBE has no dispersion, so it binds large fragments too weakly, to the slab and to each other. A star marks what is adsorbed. Energies are electronic, with no zero-point energy unless they say so. PET-MAD ran with D3 dispersion. The slab is Ru64, with its lowest 32 atoms held, in a cell of 1.02 nm² by 22.5 Å, with a dipole correction. Its k-mesh is 2×2 shifted for structures and 3×3 shifted for energies, which are extrapolated from a Gaussian smearing of 0.2 eV. Each energy had a search for lower electronic states. rev-vdW-DF2's also tested for a magnet, and the other methods have spin only where it found one. Each layer is the lowest that was found with every copy whole and touching the slab, and with no atom of the slab over about 1.8 Å from its site. It has to repeat with the cell, so an order that doesn't fit is missed. Copies may not come within bonding distance, of about 1.25 single bonds, except by metal, Si or B atoms, or as bare P. Nothing here tests a layer against breaking up, or against a compound of the film.", "known_errors": ["Against 9 binding energies of H, O and small molecules on Ru, Rh and Ir, derived from measurements, the mean absolute error was 0.33 eV (29% of the mean size) in rev-vdW-DF2, 0.49 (43%) in r²SCAN+rVV10, 0.33 (29%) in optB88-vdW and 0.29 (25%) in RPBE. In rev-vdW-DF2, all of them were too strong. RPBE's error is mostly that of NH₃ and two alkanes, which it binds too weakly or not at all. In rev-vdW-DF2, 7 differences between them of over 0.2 eV (0.61 on average) were 25% off, and 100% had the right sign. So rev-vdW-DF2 missed our pass mark (0.2 eV and 25%, with differences under 50% off and 85% right in sign). Trends between faces are barely tested. No measured case had a halogen, a precursor or a large ligand, or was on Mo or a compound.", "Against the 7 densest layers seen in vacuum on Ru and Rh, the mean absolute error was 0.10 of a layer (17% of the mean size) in rev-vdW-DF2, 0.14 (23%) in r²SCAN+rVV10, 0.10 (17%) in optB88-vdW and 0.08 (14%) in RPBE. Ours end where one more molecule binds by under 30 kT, partly at assumed temperatures, and Cl's and Br's were 56% and 31% too dense in rev-vdW-DF2, though slow sticking may limit the measured ones. Against 2 measured falls of binding with coverage on Ru, the mean absolute error was 0.18 eV (41% of the mean size) in rev-vdW-DF2, 0.15 (34%) in r²SCAN+rVV10, 0.18 (40%) in optB88-vdW and 0.07 (16%) in RPBE. So rev-vdW-DF2 met our pass mark (20% in the layers, and 0.2 eV and 50% in the falls). No measured case was of a large ligand, or on Mo or a compound.", "For 42 random fragments and faces, a search twice as long from another seed differed by 0.010 eV a copy on average over 216 counts (4% of their mean change with coverage), and 0.24 at worst, where no atom of the slab had moved by over 0.8 Å. Where one had, it was 0.037 eV a copy on average over 69 counts (11% of their mean change with coverage), and 0.23 at worst.", "In 54 random cases with no spin in the narrower cells, VASP's r²SCAN+rVV10 gave the changes in a copy's mean energy with coverage within 0.011 eV of this program's on average (2.4% of their mean size), and 0.05 eV at worst."], "search": "At each count the learned potential PET-MAD began 80 to 96 relaxations, of ordered and random arrangements and of changes to the lowest. Another learned potential also ranked the lowest, with short anneals. DFT relaxed up to 4 of each count, and a lower one may exist.", "reaction": "PF3(g) → PF3*", "how_to_read": "A further copy's energy is the mean for those added since the row before. Structures have z from the clean slab's highest atom. Only the last listed copy vibrates, with everything else still, and it needn't be a typical one.", "clean_face_in_rev-vdW-DF2": {"sides_Å": [[10.84, 0.0], [-5.42, 9.39]], "repeats_of_its_smallest_cell": 16, "work_function_eV": 5.3, "highest_atoms_Å": "Ru 0.01 1.56 -2.06; Ru -1.35 3.91 -2.06; Ru -2.70 6.26 -2.06; Ru -4.06 8.60 -2.06; Ru 2.72 1.56 -2.06; Ru 1.36 3.91 -2.06; Ru 0.01 6.26 -2.06; Ru -1.35 8.60 -2.06; Ru 5.43 1.56 -2.06; Ru 4.07 3.91 -2.06; Ru 2.72 6.26 -2.06; Ru 1.36 8.60 -2.06; Ru 8.14 1.56 -2.06; Ru 6.78 3.91 -2.06; Ru 5.43 6.26 -2.06; Ru 4.07 8.60 -2.06; Ru 1.36 0.78 0.00; Ru 0.00 3.13 0.00; Ru -1.35 5.48 0.00; Ru -2.71 7.82 0.00; Ru 4.07 0.78 0.00; Ru 2.71 3.13 0.00; Ru 1.36 5.48 0.00; Ru 0.00 7.82 0.00; Ru 6.78 0.78 0.00; Ru 5.42 3.13 0.00; Ru 4.07 5.48 0.00; Ru 2.71 7.82 0.00; Ru 9.49 0.78 0.00; Ru 8.13 3.13 0.00; Ru 6.78 5.48 0.00; Ru 5.42 7.82 0.00"}, "layers": [{"copies": 1, "per_nm²": 1.0, "each_further_copy_eV": {"rev-vdW-DF2": -1.81, "r²SCAN+rVV10": -2.24, "optB88-vdW": -1.8, "RPBE": -1.21, "range": "1.03 eV, 58% of their mean size (0.44 eV without RPBE)", "signs": "agree"}, "in_rev-vdW-DF2": {"copies_by_their_bonds": {"P to 1 Ru": 1}, "bonds_to_the_slab_Å": {"P–Ru": "2.20"}, "mean_bader_charge_e": -0.08, "work_function_eV": 5.47, "largest_move_of_a_slab_atom_Å": 0.11, "the_last_copy's_wavenumbers_cm-1": "20 35 36 185 186 200 347 347 488 801 802 802", "structure_Å": "F -0.64 1.95 3.10; P -1.35 0.78 2.31; F -2.72 0.80 3.11; F -0.69 -0.42 3.10"}}, {"copies": 2, "per_nm²": 2.0, "each_further_copy_eV": {"rev-vdW-DF2": -1.82, "r²SCAN+rVV10": -2.27, "optB88-vdW": -1.83, "RPBE": -1.18, "range": "1.09 eV, 61% of their mean size (0.45 eV without RPBE)", "signs": "agree"}, "mean_of_all_copies_eV": {"rev-vdW-DF2": -1.82, "r²SCAN+rVV10": -2.25, "optB88-vdW": -1.81, "RPBE": -1.19}, "in_rev-vdW-DF2": {"copies_by_their_bonds": {"P to 1 Ru": 2}, "bonds_to_the_slab_Å": {"P–Ru": "2.20"}, "to_the_nearest_other_copy_Å": "3.12", "mean_bader_charge_e": -0.07, "work_function_eV": 5.59, "largest_move_of_a_slab_atom_Å": 0.11, "the_last_copy's_wavenumbers_cm-1": "27 36 42 186 186 200 347 348 487 800 803 806", "structure_Å": "F -0.78 4.21 3.10; P -1.34 5.47 2.31; F -0.51 6.57 3.10; F -2.69 5.63 3.12; F 3.15 -0.24 3.10; P 4.05 0.80 2.31; F 5.39 0.56 3.12; F 3.58 2.09 3.09"}}, {"copies": 3, "per_nm²": 2.9, "each_further_copy_eV": {"rev-vdW-DF2": -1.84, "r²SCAN+rVV10": -2.28, "optB88-vdW": -1.86, "RPBE": -1.14, "range": "1.14 eV, 64% of their mean size (0.44 eV without RPBE)", "signs": "agree"}, "mean_of_all_copies_eV": {"rev-vdW-DF2": -1.83, "r²SCAN+rVV10": -2.26, "optB88-vdW": -1.83, "RPBE": -1.18}, "in_rev-vdW-DF2": {"copies_by_their_bonds": {"P to 1 Ru": 3}, "bonds_to_the_slab_Å": {"P–Ru": "2.20 to 2.21"}, "to_the_nearest_other_copy_Å": "3.06", "mean_bader_charge_e": -0.06, "work_function_eV": 5.68, "largest_move_of_a_slab_atom_Å": 0.11, "the_last_copy's_wavenumbers_cm-1": "28 39 48 185 186 199 346 349 486 799 806 807", "structure_Å": "F 7.47 1.88 3.13; P 6.76 0.74 2.31; F 7.41 -0.49 3.07; F 5.39 0.75 3.10; F 2.29 1.85 3.11; P 2.69 3.16 2.31; F 1.74 4.16 3.09; F 4.02 3.48 3.10; F 6.82 7.56 3.07; P 5.46 7.83 2.31; F 4.57 6.80 3.12; F 5.04 9.13 3.11"}}, {"copies": 4, "per_nm²": 3.9, "each_further_copy_eV": {"rev-vdW-DF2": -1.84, "r²SCAN+rVV10": -2.3, "optB88-vdW": -1.88, "RPBE": -1.06, "range": "1.24 eV, 70% of their mean size (0.46 eV without RPBE)", "signs": "agree"}, "mean_of_all_copies_eV": {"rev-vdW-DF2": -1.83, "r²SCAN+rVV10": -2.27, "optB88-vdW": -1.84, "RPBE": -1.15}, "in_rev-vdW-DF2": {"copies_by_their_bonds": {"P to 1 Ru": 4}, "bonds_to_the_slab_Å": {"P–Ru": "2.21"}, "to_the_nearest_other_copy_Å": "2.90 to 2.91", "mean_bader_charge_e": -0.05, "work_function_eV": 5.73, "largest_move_of_a_slab_atom_Å": 0.1, "the_last_copy's_wavenumbers_cm-1": "30 46 66 185 186 198 345 351 486 797 802 812", "structure_Å": "F 7.41 1.79 3.17; P 6.71 0.67 2.30; F 7.34 -0.58 3.04; F 5.33 0.66 3.06; F 2.12 2.10 3.17; P 2.77 3.25 2.30; F 2.10 4.47 3.06; F 4.16 3.31 3.05; F 6.88 8.00 3.05; P 5.48 7.93 2.30; F 4.84 6.77 3.17; F 4.81 9.15 3.06; F -2.82 5.33 3.06; P -1.42 5.37 2.30; F -0.75 6.51 3.17; F -0.78 4.13 3.05"}}, {"copies": 5, "per_nm²": 4.9, "each_further_copy_eV": {"rev-vdW-DF2": -1.0, "r²SCAN+rVV10": -1.61, "optB88-vdW": -1.01, "RPBE": 0.37, "range": "1.98 eV, 198% of their mean size (0.61 eV without RPBE)", "signs": "differ, but only by RPBE's"}, "mean_of_all_copies_eV": {"rev-vdW-DF2": -1.66, "r²SCAN+rVV10": -2.14, "optB88-vdW": -1.67, "RPBE": -0.84}, "in_rev-vdW-DF2": {"copies_by_their_bonds": {"P to 1 Ru": 5}, "bonds_to_the_slab_Å": {"P–Ru": "2.20 to 2.21"}, "to_the_nearest_other_copy_Å": "2.54 to 2.70", "mean_bader_charge_e": -0.07, "work_function_eV": 5.75, "largest_move_of_a_slab_atom_Å": 0.14, "the_last_copy's_wavenumbers_cm-1": "55 76 109 180 186 196 346 365 489 770 820 833", "structure_Å": "F 3.51 9.91 2.66; P 1.96 9.93 2.25; F 1.53 10.97 3.35; F 1.57 8.61 3.04; F 4.83 4.99 3.32; P 4.04 5.88 2.29; F 2.67 5.91 3.07; F 4.60 7.28 2.82; F 4.46 2.51 2.87; P 3.84 1.20 2.24; F 4.43 0.20 3.31; F 2.41 1.35 2.90; F -3.46 8.09 3.34; P -2.77 7.19 2.25; F -3.53 5.84 2.65; F -1.44 6.87 3.05; F 0.06 2.21 3.31; P -0.30 3.35 2.29; F 0.37 4.54 3.08; F -1.79 3.59 2.82"}}, {"copies": 6, "per_nm²": 5.9, "each_further_copy_eV": {"rev-vdW-DF2": -0.4, "r²SCAN+rVV10": -1.19, "optB88-vdW": -0.43, "RPBE": 1.38, "range": "2.57 eV, 302% of their mean size (0.79 eV without RPBE)", "signs": "differ, but only by RPBE's"}, "mean_of_all_copies_eV": {"rev-vdW-DF2": -1.45, "r²SCAN+rVV10": -1.98, "optB88-vdW": -1.47, "RPBE": -0.47}, "in_rev-vdW-DF2": {"copies_by_their_bonds": {"P to 1 Ru": 6}, "bonds_to_the_slab_Å": {"P–Ru": "2.21"}, "to_the_nearest_other_copy_Å": "2.55", "mean_bader_charge_e": -0.06, "work_function_eV": 5.73, "largest_move_of_a_slab_atom_Å": 0.15, "the_last_copy's_wavenumbers_cm-1": "103 135 170 177 195 203 366 380 492 719 823 830", "structure_Å": "F 3.91 9.10 2.96; P 2.61 8.61 2.22; F 1.78 9.97 2.49; F 1.97 7.84 3.43; F 4.41 4.24 3.14; P 3.83 5.42 2.28; F 2.35 5.39 2.85; F 4.35 6.56 3.24; F 4.97 1.70 3.15; P 4.24 0.61 2.29; F 5.00 -0.66 2.86; F 2.99 0.49 3.24; F -4.41 8.23 2.97; P -3.34 7.35 2.22; F -4.10 5.95 2.49; F -2.36 7.17 3.44; F 6.88 3.45 3.14; P 8.20 3.37 2.29; F 8.91 4.66 2.86; F 8.92 2.34 3.24; F 0.50 1.45 2.96; P 0.73 2.82 2.22; F 2.32 2.86 2.49; F 0.38 3.76 3.43"}}, {"copies": 7, "per_nm²": 6.9, "each_further_copy_eV": {"rev-vdW-DF2": 0.85, "r²SCAN+rVV10": 0.03, "optB88-vdW": 0.81, "RPBE": 2.87, "range": "2.84 eV, 249% of their mean size (0.82 eV without RPBE)", "signs": "too near zero to tell"}, "mean_of_all_copies_eV": {"rev-vdW-DF2": -1.12, "r²SCAN+rVV10": -1.7, "optB88-vdW": -1.14, "RPBE": 0.01}, "in_rev-vdW-DF2": {"copies_by_their_bonds": {"P to 1 Ru": 7}, "bonds_to_the_slab_Å": {"P–Ru": "2.21 to 2.26"}, "to_the_nearest_other_copy_Å": "2.39 to 2.42", "mean_bader_charge_e": -0.06, "work_function_eV": 5.76, "largest_move_of_a_slab_atom_Å": 0.2, "the_last_copy's_wavenumbers_cm-1": "149 166 171 188 212 226 386 412 513 763 820 858", "structure_Å": "F 0.56 5.68 2.48; P 0.21 7.22 2.28; F 1.24 7.77 3.31; F -0.97 7.19 3.32; F 9.03 4.92 2.62; P 8.00 3.81 2.17; F 8.12 2.95 3.48; F 6.71 4.58 2.67; F 7.49 0.67 2.62; P 8.97 0.33 2.17; F 9.65 0.87 3.48; F 8.94 -1.17 2.66; F 1.96 3.64 2.66; P 0.65 2.91 2.17; F -0.15 3.24 3.48; F 1.10 1.46 2.63; F 3.50 1.89 3.32; P 4.49 1.27 2.28; F 5.64 2.35 2.48; F 5.10 0.26 3.32; F 4.32 4.18 3.28; P 4.07 5.48 2.45; F 2.81 5.91 3.28; F 5.07 6.35 3.28; F -3.38 6.78 3.32; P -3.34 7.95 2.28; F -2.77 8.99 3.32; F -4.85 8.41 2.49"}}], "denser_layers": "With 8 copies DFT's relaxations left no such layer: two copies came within bonding distance (1 start). So the last row is where the search ended, and a real layer may saturate before or after it.", "whether_the_methods_agree_on_further_copies": {"margin_eV": 0.05, "on_each_member's_sign": {"agree": 4, "disagree": 2, "too_close_to_tell": 1}, "on_each_pair's_order": {"agree": 15, "disagree": 2, "too_close_to_tell": 4}}, "at_equilibrium": {"about": "Which of these counts, or none, has the lowest free energy under 10 Pa of PF3 as an ideal gas. Every copy is given the last one's harmonic vibrations, or the nearest row's where that copy isn't bound as most are, with modes under 50 cm⁻¹ raised to that. The entropy of their arrangement is left out, so it's rough, and it says nothing of how fast the layer forms, or of whether it reacts instead.", "°C": [200, 300, 400], "copies": {"rev-vdW-DF2": [4, 4, 4], "r²SCAN+rVV10": [5, 4, 4], "optB88-vdW": [4, 4, 4], "RPBE": [0, 0, 0]}, "the_next_lowest_in_rev-vdW-DF2": ["5, at +0.50 eV a cell", "3, at +0.27 eV a cell", "3, at +0.02 eV a cell"]}, "run_times": ["a search for a fragment's layers with the learned potential PET-MAD (96 atoms): 1,696 s on 16 vCPUs (AMD EPYC).", "anneals by molecular dynamics, and relaxations with a learned potential, and not DFT, 8 runs (68 to 96 atoms): 89 to 113 s each on one shared H100.", "relaxations with a learned potential, and not DFT, 8 runs (68 to 96 atoms): 1 to 2 s each on one shared H100.", "rev-vdW-DF2 relaxation of a slab in our DFT code, 29 runs (64 to 96 atoms): 28 to 417 s each on 16 vCPUs (AMD EPYC, Intel Xeon).", "rev-vdW-DF2 single point on a slab in our DFT code, with a search for lower electronic states, 9 runs (64 to 92 atoms): 16 to 310 s each on 16 vCPUs (AMD EPYC).", "r²SCAN+rVV10 single point on a slab in our DFT code, with a search for lower electronic states, 8 runs (64 to 92 atoms): 106 to 183 s each on 16 vCPUs (AMD EPYC).", "optB88-vdW single point on a slab in our DFT code, with a search for lower electronic states, 8 runs (64 to 92 atoms): 32 to 57 s each on 16 vCPUs (AMD EPYC).", "RPBE single point on a slab in our DFT code, with a search for lower electronic states, 8 runs (64 to 92 atoms): 24 to 47 s each on 16 vCPUs (AMD EPYC).", "rev-vdW-DF2 force constants of an adsorbate by finite differences in our DFT code, 7 runs (68 to 92 atoms): 257 to 378 s each on 16 vCPUs (AMD EPYC)."]}